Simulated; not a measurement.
{"material": "amorphous SiO₂/largely crystalline HfO₂ with an oxide layer of 75% Sc and 25% Mo", "family": "dipole layers between amorphous silica and largely crystalline hafnia", "design": {"dopant": "Sc", "codopant": "Mo", "share": 25}, "added_cations_1e14_per_cm2": {"Mo": 1.81, "Sc": 5.44}, "method": "Learned potentials made this structure. NEP89 quenched the two films, and PET-MAD relaxed them, and then, with every mass set to 25 u, melted the middle of the stack at 5000 K, held it at 3200 K for 4.5 ps, cooled it to 1400 K in 9 ps and then to 100 K, and relaxed it. r²SCAN at 500 eV (PAW, Γ point, dipole correction) then relaxed it for up to 12 steps, towards 0.12 eV/Å. Atoms tagged 0 stayed where the potentials put them, and those tagged 2 moved as one body. The undoped stacks' and crystalline oxides' values were calculated beforehand in the DFT code, with the same PAW files. A threshold shift is the vacuum step of a blank, which is the same stack with a layer of HfO₂, less this stack's.", "check_against_measurements": "This method missed its check: for six elements, differences between mean shifts were 0.32 V off, where 0.25 was allowed and predicting no change gives 0.44. That supports a large change's direction, and not its size. The other quantities are unchecked. No measured shift was compared for Mo. Measured with Sc alone, in other stacks: −0.05 V for a whole film of its oxide, with fixed charge taken out (Adachi et al., ECS Transactions 11(4), 157, 2007).", "limits": "There is no silicon channel, gate metal or fixed charge, and the layer was put at the interface by hand. The potentials have no explicit long-range electrostatics. PET-MAD's energies favour large dipoles more than r²SCAN's do, so it probably exaggerates differences between layers. The slab's free faces can set its gap. The melt's height is fixed by an assumed volume for each oxide, which the added thickness mostly repeats.", "note": "This is one small glass. Its step scatters from glass to glass by 0.6 to 1.2 V, depending on the layer, so only the mean of many is a prediction. A state's shares are as the DFT code divides it among the atoms, and another division would give other shares.", "zero_of_the_shifts": "The blank only adds HfO₂ to HfO₂, which should shift nothing, yet its vacuum step lies 0.26 ± 0.05 V from that of the stack with no layer, for an unknown cause. So the zero of these shifts is unsure by about that much, and those from the blank were mostly more negative than the measured ones. This layer's mean shift is negative from the blank and positive from the stack with no layer, so the calculation doesn't show which way it moves a threshold.", "threshold_shift_of_all_cells_V": {"mean": -0.052, "standard_error": 0.078, "cells": 125, "mean_from_the_stack_with_no_layer": 0.204}, "r2SCAN": {"vacuum_step_hafnia_less_silica_eV": -2.158, "slab_gap_eV": 1.464, "highest_filled_state_shares": {"O": 0.95, "Si": 0.03, "Hf": 0.0, "Mo": 0.0, "Sc": 0.02}, "lowest_empty_state_shares": {"O": 0.39, "Si": 0.0, "Hf": 0.02, "Mo": 0.56, "Sc": 0.02}, "threshold_shift_V": 1.384, "largest_force_left_eV_per_angstrom": 0.098, "dopants": {"Mo": {"effective_coordination_number": 4.44, "oxygen_bond_angstrom": 1.823, "share_of_its_oxygens_on_Si": 0.0, "share_of_its_oxygens_on_Hf": 0.56}, "Sc": {"effective_coordination_number": 4.78, "oxygen_bond_angstrom": 2.045, "share_of_its_oxygens_on_Si": 0.52, "share_of_its_oxygens_on_Hf": 0.39}}, "Si_O_Si_bridges": 42, "oxygens_on_one_Si": 12, "O_O_bonds": 0}, "structure_from_the_learned_potentials": {"cell_angstrom": [10.5, 10.5, 29.0], "elements": "O O O O O O Si O O O O Si O Si O O O O O O Si Si O O O Si O O Si Si O O Si O O O Si Si O O O Si O Si O Si O O O O O Si Si Si O O Si Si O Si O Si O Si O O O Si O O O Si O O O Hf O O O Hf Hf Hf O O O Hf Hf O O O O O O O O O O O Hf O O Hf O Hf O Hf O O Hf Hf O O Hf O O Hf Hf Hf O O O O O Hf Hf Hf O O O O O O Hf O O O Hf Hf O O Hf Hf O O O Mo Sc O Sc O O O O Mo Sc Sc O Sc O O O O O O O Sc O", "tags": "10001101011011010100010001101011110100110100101110011000110110110010001012112222121121221212222111111221211221212112211222212111121221121112221211111111111111111111111", "positions_angstrom": [[1.006, 7.11, 13.056], [0.661, 9.747, 8.066], [6.392, 0.08, 5.801], [7.056, 6.276, 7.691], [8.821, 1.549, 11.949], [6.482, 4.572, 9.526], [3.548, 4.322, 8.313], [3.771, 0.813, 16.255], [1.014, 5.761, 5.443], [2.258, 8.784, 10.137], [6.864, 8.22, 13.157], [2.032, 4.522, 5.742], [3.79, 7.073, 11.453], [6.477, 9.424, 9.85], [0.21, 8.219, 5.948], [8.509, 2.172, 9.379], [8.786, 9.761, 6.791], [3.512, 5.437, 9.459], [6.623, 9.384, 8.215], [3.448, 2.837, 8.96], [7.683, 5.137, 8.622], [7.002, 9.128, 14.514], [4.848, 4.446, 7.344], [6.923, 8.059, 5.866], [3.56, 4.6, 5.09], [10.346, 5.942, 9.399], [4.781, 4.581, 11.584], [0.083, 6.417, 7.854], [1.651, 10.063, 9.311], [8.781, 2.547, 7.815], [7.397, 8.267, 10.593], [2.268, 4.872, 11.77], [3.617, 8.649, 11.034], [3.499, 9.561, 12.347], [0.452, 0.403, 5.688], [0.841, 2.638, 12.033], [10.4, 6.648, 6.244], [6.131, 1.59, 6.368], [0.5, 4.513, 9.898], [9.082, 7.141, 12.462], [1.228, 3.154, 5.293], [0.86, 4.142, 11.466], [7.602, 1.926, 6.928], [0.953, 1.858, 6.254], [0.321, 7.066, 10.435], [5.069, 4.354, 5.737], [8.749, 5.794, 9.635], [4.952, 9.069, 10.202], [6.915, 3.034, 11.457], [2.431, 1.623, 6.864], [10.278, 2.245, 7.308], [9.577, 0.512, 15.123], [7.74, 1.77, 10.764], [3.51, 1.493, 8.056], [5.62, 2.829, 5.416], [5.017, 1.381, 7.522], [7.546, 7.37, 11.949], [6.322, 4.518, 11.138], [8.871, 6.285, 5.758], [3.56, 5.527, 11.081], [0.906, 0.712, 10.092], [7.275, 6.494, 6.099], [6.967, 5.846, 11.833], [0.07, 7.716, 11.904], [2.263, 4.556, 7.354], [8.531, 4.134, 7.683], [6.889, 0.414, 10.434], [10.399, 9.663, 6.62], [6.222, 5.468, 5.344], [3.064, 0.186, 8.865], [10.417, 9.275, 11.88], [7.186, 9.444, 6.68], [6.939, 8.053, 15.756], [3.874, 10.194, 23.898], [0.538, 9.192, 20.019], [9.321, 8.076, 19.775], [9.111, 2.548, 21.896], [7.371, 7.754, 23.852], [7.376, 10.197, 23.9], [5.622, 3.795, 23.48], [5.373, 5.351, 19.315], [7.373, 1.137, 22.375], [9.715, 8.84, 17.887], [6.728, 3.827, 19.081], [3.872, 2.501, 23.847], [0.267, 0.152, 18.494], [3.877, 6.381, 22.374], [9.124, 0.017, 22.086], [0.144, 10.419, 16.236], [3.871, 4.944, 23.906], [3.989, 9.161, 19.61], [2.117, 2.541, 21.895], [0.377, 4.941, 23.91], [9.119, 7.795, 21.894], [5.626, 0.018, 22.083], [3.407, 3.62, 15.708], [1.737, 6.787, 17.728], [1.973, 1.481, 18.323], [3.619, 0.273, 18.395], [6.93, 6.504, 20.28], [0.568, 6.621, 20.191], [5.626, 9.046, 23.472], [5.62, 2.545, 21.892], [0.252, 5.289, 18.625], [7.372, 4.946, 23.91], [5.682, 2.278, 19.756], [9.104, 4.358, 14.796], [0.367, 2.499, 23.85], [9.121, 3.796, 23.484], [1.076, 8.527, 16.327], [5.625, 5.266, 22.09], [10.083, 7.29, 15.645], [7.374, 6.384, 22.38], [2.042, 9.352, 17.981], [3.871, 6.6, 20.204], [2.127, 9.043, 23.473], [0.378, 6.378, 22.378], [8.128, 3.68, 16.349], [0.292, 1.387, 20.237], [2.133, 7.79, 21.888], [7.366, 2.503, 23.853], [3.881, 7.752, 23.846], [9.125, 5.269, 22.098], [2.234, 7.936, 19.66], [3.873, 1.132, 22.372], [9.14, 2.569, 19.687], [5.723, 7.31, 18.189], [1.294, 5.194, 15.532], [7.631, 9.136, 19.769], [0.382, 7.749, 23.844], [10.179, 4.662, 12.483], [2.125, 5.263, 22.088], [9.124, 9.048, 23.478], [9.186, 1.264, 18.249], [4.112, 3.787, 19.846], [0.375, 10.19, 23.903], [5.902, 8.299, 19.899], [2.216, 2.903, 19.779], [3.65, 6.502, 15.64], [2.122, 0.015, 22.084], [0.373, 1.131, 22.377], [2.123, 3.795, 23.48], [7.454, 1.52, 20.325], [5.626, 7.794, 21.888], [7.334, 5.548, 16.491], [2.732, 5.267, 16.541], [8.528, 7.38, 16.82], [5.696, 10.031, 14.626], [0.192, 0.658, 11.84], [9.372, 3.884, 17.93], [2.039, 4.288, 18.103], [9.102, 6.481, 18.531], [6.175, 2.864, 15.877], [4.543, 2.245, 15.483], [9.631, 2.85, 13.419], [5.618, 6.562, 16.392], [8.798, 1.911, 15.425], [3.776, 10.062, 14.161], [2.461, 8.965, 15.131], [3.724, 1.319, 20.215], [4.54, 5.15, 17.504], [8.457, 9.876, 14.711], [5.42, 1.041, 18.252], [0.035, 1.022, 13.912], [0.373, 3.901, 20.037], [10.287, 5.968, 14.051], [4.339, 1.789, 13.841]]}, "structure_after_r2SCAN": {"cell_angstrom": [10.5, 10.5, 29.0], "elements": "O O O O O O Si O O O O Si O Si O O O O O O Si Si O O O Si O O Si Si O O Si O O O Si Si O O O Si O Si O Si O O O O O Si Si Si O O Si Si O Si O Si O Si O O O Si O O O Si O O O Hf O O O Hf Hf Hf O O O Hf Hf O O O O O O O O O O O Hf O O Hf O Hf O Hf O O Hf Hf O O Hf O O Hf Hf Hf O O O O O Hf Hf Hf O O O O O O Hf O O O Hf Hf O O Hf Hf O O O Mo Sc O Sc O O O O Mo Sc Sc O Sc O O O O O O O Sc O", "tags": "10001101011011010100010001101011110100110100101110011000110110110010001012112222121121221212222111111221211221212112211222212111121221121112221211111111111111111111111", "positions_angstrom": [[0.904, 7.052, 13.1], [0.661, 9.747, 8.066], [6.392, 0.08, 5.801], [7.056, 6.276, 7.691], [8.777, 1.492, 11.905], [6.471, 4.554, 9.506], [3.548, 4.322, 8.313], [3.501, 0.749, 16.151], [1.014, 5.761, 5.443], [2.248, 8.721, 10.048], [6.754, 8.148, 13.142], [2.032, 4.522, 5.742], [3.742, 7.046, 11.472], [6.437, 9.417, 9.835], [0.21, 8.219, 5.948], [8.495, 2.156, 9.373], [8.786, 9.761, 6.791], [3.499, 5.435, 9.463], [6.623, 9.384, 8.215], [3.448, 2.837, 8.96], [7.683, 5.137, 8.622], [6.777, 9.113, 14.458], [4.848, 4.446, 7.344], [6.923, 8.059, 5.866], [3.56, 4.6, 5.09], [10.341, 5.921, 9.392], [4.751, 4.551, 11.576], [0.083, 6.417, 7.854], [1.658, 10.046, 9.294], [8.781, 2.547, 7.815], [7.367, 8.275, 10.584], [2.232, 4.837, 11.77], [3.568, 8.603, 10.99], [3.353, 9.542, 12.273], [0.452, 0.403, 5.688], [0.8, 2.604, 12.047], [10.4, 6.648, 6.244], [6.131, 1.59, 6.368], [0.484, 4.483, 9.882], [9.013, 7.137, 12.428], [1.228, 3.154, 5.293], [0.826, 4.105, 11.451], [7.602, 1.926, 6.928], [0.953, 1.858, 6.254], [0.318, 7.022, 10.457], [5.069, 4.354, 5.737], [8.742, 5.789, 9.642], [4.924, 9.032, 10.204], [6.902, 3.022, 11.447], [2.431, 1.623, 6.864], [10.278, 2.245, 7.308], [9.353, 0.488, 15.062], [7.697, 1.748, 10.732], [3.51, 1.493, 8.056], [5.62, 2.829, 5.416], [5.017, 1.381, 7.522], [7.478, 7.355, 11.92], [6.289, 4.497, 11.111], [8.871, 6.285, 5.758], [3.524, 5.499, 11.083], [0.914, 0.678, 10.103], [7.275, 6.494, 6.099], [6.923, 5.828, 11.807], [0.031, 7.68, 11.909], [2.263, 4.556, 7.354], [8.531, 4.134, 7.683], [6.812, 0.416, 10.416], [10.399, 9.663, 6.62], [6.222, 5.468, 5.344], [3.064, 0.186, 8.865], [10.416, 9.239, 11.898], [7.186, 9.444, 6.68], [6.598, 8.1, 15.745], [3.503, 10.172, 23.813], [0.175, 9.158, 19.947], [8.963, 8.03, 19.68], [8.739, 2.525, 21.812], [6.999, 7.732, 23.768], [7.005, 10.174, 23.816], [5.25, 3.773, 23.396], [5.026, 5.316, 19.253], [7.002, 1.114, 22.291], [9.347, 8.819, 17.817], [6.392, 3.813, 19.054], [3.5, 2.479, 23.763], [-0.081, 0.116, 18.418], [3.505, 6.359, 22.29], [8.752, -0.005, 22.002], [-0.113, 10.378, 16.194], [3.499, 4.922, 23.821], [3.656, 9.138, 19.516], [1.745, 2.519, 21.811], [0.005, 4.919, 23.826], [8.747, 7.773, 21.81], [5.254, -0.004, 21.999], [3.093, 3.55, 15.682], [1.442, 6.762, 17.65], [1.631, 1.453, 18.234], [3.277, 0.253, 18.307], [6.579, 6.472, 20.214], [0.207, 6.586, 20.097], [5.254, 9.024, 23.388], [5.248, 2.522, 21.808], [-0.102, 5.247, 18.529], [7.0, 4.924, 23.825], [5.319, 2.261, 19.682], [8.834, 4.336, 14.646], [-0.005, 2.477, 23.766], [8.749, 3.774, 23.4], [0.838, 8.497, 16.233], [5.254, 5.243, 22.006], [9.837, 7.245, 15.589], [7.002, 6.362, 22.296], [1.706, 9.317, 17.926], [3.507, 6.578, 20.128], [1.756, 9.021, 23.388], [0.006, 6.356, 22.293], [7.841, 3.659, 16.175], [-0.061, 1.368, 20.151], [1.761, 7.768, 21.804], [6.994, 2.481, 23.768], [3.509, 7.73, 23.761], [8.753, 5.247, 22.013], [1.884, 7.91, 19.588], [3.502, 1.11, 22.288], [8.758, 2.541, 19.579], [5.376, 7.224, 18.122], [1.002, 5.089, 15.5], [7.268, 9.094, 19.703], [0.01, 7.727, 23.76], [10.111, 4.621, 12.431], [1.753, 5.241, 22.003], [8.753, 9.026, 23.393], [8.83, 1.223, 18.168], [3.752, 3.759, 19.77], [0.003, 10.168, 23.819], [5.548, 8.257, 19.81], [1.84, 2.868, 19.695], [3.322, 6.453, 15.571], [1.75, -0.007, 22.0], [0.001, 1.109, 22.293], [1.751, 3.773, 23.396], [7.083, 1.49, 20.242], [5.254, 7.772, 21.804], [7.04, 5.534, 16.34], [2.435, 5.232, 16.505], [8.24, 7.376, 16.708], [5.498, 10.065, 14.446], [0.167, 0.629, 11.829], [9.024, 3.856, 17.805], [1.706, 4.272, 18.071], [8.747, 6.448, 18.431], [5.887, 2.845, 15.761], [4.249, 2.21, 15.406], [9.528, 2.823, 13.35], [5.321, 6.519, 16.299], [8.572, 1.881, 15.352], [3.554, 10.062, 14.08], [2.257, 8.958, 15.096], [3.365, 1.288, 20.131], [4.229, 5.084, 17.417], [8.243, 9.837, 14.666], [5.059, 1.061, 18.151], [-0.126, 0.986, 13.903], [-0.015, 3.872, 19.945], [10.09, 5.93, 13.992], [4.041, 1.789, 13.758]]}, "run_times": ["melt and quench of 2 cells with the learned potential PET-MAD, 64 runs (167 atoms): 2,486 to 5,265 s each on 4 vCPUs (AMD EPYC, Intel Xeon).", "r²SCAN relaxation, 127 runs (167 atoms): 100 to 968 s each on 16 vCPUs (AMD EPYC, Intel Xeon).", "HSE06 single point, 4 runs (167 atoms): 435 to 449 s each on 16 vCPUs (AMD EPYC)."]}